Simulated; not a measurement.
{"formula": "Y2Cu2O5", "space_group": "Pnma", "property": "magnetic ground state among collinear orders", "method": {"name": "r²SCAN", "program": "dft", "known_error": "On insulators without a U in our tests, it told rightly whether a magnet has a net moment or is an antiferromagnet in 124 of 135, missed measured ordered moments by 0.4 μB on average, and gave an order to 9 of 22 that really have none."}, "notes": ["The moments are spins alone, and a site's is that within a sphere whose radius is about 0.4 of its atom's shortest bond.", "A label such as Cu1 counts that element's sites, in the structure's order.", "A real form can lie above another if it is made at high pressure or temperature. DFT can also misrank two forms, as r²SCAN puts rutile above anatase, and hcp Co above bcc."], "caution": "Some of these results are doubtful; see the notes after them.", "values": {"magnetic_order": "antiferromagnetic", "kind_of_order_is_decided_in_this_method": true, "net_moment_μB_per_formula_unit": 0.0, "site_moments_μB": {"Cu1": [0.5, -0.5], "Cu2": [0.54, -0.54], "O1": [0.2, -0.2], "O2": [0.05, -0.05], "O3": [0.05, -0.05]}, "list_of_orders": [{"order": "the ground state's order (spins opposed in all of the Cu1–Cu2 pairs at 3.36 Å, all of the Cu2–Cu2 pairs at 3.44 Å, none of the Cu1–Cu1 pairs at 3.64 Å and half of the Cu1–Cu2 pairs at 5.93 Å)", "energy_meV_per_magnetic_atom": -59}, {"order": "spins opposed in all of the Cu1–Cu2 pairs at 3.36 Å, all of the Cu2–Cu2 pairs at 3.44 Å, all of the Cu1–Cu1 pairs at 3.64 Å and none of the Cu1–Cu2 pairs at 5.93 Å", "energy_meV_per_magnetic_atom": -57}, {"order": "spins opposed in all of the Cu1–Cu2 pairs at 3.36 Å, all of the Cu2–Cu2 pairs at 3.44 Å, all of the Cu1–Cu1 pairs at 3.64 Å and half of the Cu1–Cu2 pairs at 5.93 Å", "energy_meV_per_magnetic_atom": -57}, {"order": "parallel spins", "energy_meV_per_magnetic_atom": 0}]}, "structure": {"cell": {"a": 6.199, "b": 11.182, "c": 7.133}, "sites": [["Y", "8d", 0.2483, 0.0223, 0.1201], ["Cu", "4c", 0.4095, 0.25, 0.8811], ["Cu", "4c", 0.4301, 0.25, 0.352], ["O", "4c", 0.2509, 0.25, 0.1175], ["O", "8d", 0.0684, 0.5874, 0.3568], ["O", "8d", 0.0982, 0.588, 0.8882]], "relaxed_in": "r²SCAN", "starting_structure": "a measured one from the Crystallography Open Database"}, "ground_state": {"method": "r²SCAN", "program": "dft", "energy_above_hull_meV_per_atom": 47}, "notes_on_the_results": {"notes": ["By their coarse meshes of k-points, the list's energies can be several meV off.", "Another structure of this formula, a measured one (COD 1539599) in space group Pna2_1, lies 16 meV per atom below the crystal.", "Spins are opposed in all of the Cu1–Cu2 pairs at 3.36 Å and in all of the Cu2–Cu2 pairs at 3.42 Å.", "This is the lowest state found from 53 collinear starts. The list's distances and energies, per Cu, are from rougher runs with fewer k-points, on the structure relaxed from parallel spins. With the two compared states relaxed and with the full k-points, this state lies 62 meV per Cu below parallel spins. The list leaves out further states, from −57 up. In the list, the state at 0 is a metal.", "Without a U, the gap in r²SCAN of a compound with moments on an open d shell can be several times too narrow."]}}